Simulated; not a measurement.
{"formula": "Ni3B7O13Cl", "space_group": "F-43c", "property": "band gap and magnetic moments under pressure", "method": {"name": "r²SCAN+U (U = 2.4 eV on Ni), from cells of slightly less and more volume with the shape and atoms relaxed, at 0 K", "program": "dft", "known_error": "In our tests of r²SCAN on nine mostly stiff crystals without moments, the gap's dE/d ln V was on average 1.0 eV from the measured one and its dE/dP 7 meV per GPa, though a soft crystal's error per GPa can be many times that, and those tests say nothing of a magnet's slopes."}, "notes": ["The remaining notes are on the crystal's structure and ground state.", "In our tests on oxides of divalent Mn or Ni, the gap in r²SCAN with a U was mostly too narrow, by up to 1.8 eV.", "r²SCAN+U can choose the wrong magnetic order, or give one to a crystal that really has none."], "caution": "Some of these results are doubtful; see the notes after them.", "structure": {"cell": {"a": 11.988}, "sites": [["Ni", "24c", 0, 0.25, 0.25], ["B", "24d", 0.25, 0, 0], ["B", "32e", 0.0805, 0.0805, 0.0805], ["O", "8a", 0, 0, 0], ["O", "96h", 0.0182, 0.0984, 0.1803], ["Cl", "8b", 0.25, 0.25, 0.25]], "relaxed_in": "r²SCAN+U (U = 2.4 eV on Ni)", "starting_structure": "a calculated one from the Materials Cloud three-dimensional crystals database, as copied in the data set Massive Atomic Diversity"}, "values": {"gap_slope_with_pressure_meV_per_GPa": null, "gap_slope_with_log_volume_eV": null, "least_direct_gap_slope_with_log_volume_eV": null, "log_moment_slope_with_log_volume": null, "hydrostatic_bulk_modulus_GPa": null}, "ground_state": {"method": "r²SCAN+U", "program": "dft", "energy_above_hull_meV_per_atom": 13, "band_gap_eV": 3.42, "magnetic_order": "antiferromagnetic"}, "notes_on_the_results": {"notes": ["Under pressure the cell has a strain that costs next to nothing, so no slope is given.", "A small strain leads to a lower energy, so the structure may be unstable, and these results are for it with its symmetry kept.", "The remaining notes are on the crystal's structure and ground state.", "The crystal lies 13 meV per atom above another structure of this formula, in space group Pca2_1."]}, "run_times": {"this_property": ["r²SCAN+U relaxation in a fixed cell, 3 runs (48 atoms, 5×5×5 k-mesh, spin-polarised): from 68 s (1 step) to 7.0 min (9 steps) on 16 vCPUs (AMD EPYC), summing to 13 min."]}}